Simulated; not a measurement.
{"formula": "PtAu14Zn", "space_group": "Amm2", "property": "Mössbauer parameters", "of": {"nucleus": "197Au"}, "method": {"name": "r²SCAN", "program": "dft", "known_error": "Those of linear gold(I) were 11 to 38% too small, and those of square-planar gold(III) up to 1.9 mm/s off, most of all where the measured one is near zero."}, "notes": ["Spin–orbit coupling is left out, which can move the gradients at and beside Pt and Au. In our tests it moved some heavy elements' by next to nothing, and Bi's in Bi₂Se₃ by over half.", "Where the asymmetry is near 1, the signs and Vzz's axis say little."], "caution": "Some of these results are doubtful; see the notes after them.", "values": {"sites": {"Au1": {"isomer_shift_mm_per_s": null, "quadrupole_splitting_mm_per_s": 0.52, "Vzz_1e21_V_per_m2": 4.87, "asymmetry": 0.01, "Vzz_axis": "along a"}, "Au2": {"isomer_shift_mm_per_s": null, "quadrupole_splitting_mm_per_s": 0.17, "Vzz_1e21_V_per_m2": 1.53, "asymmetry": 0.36, "Vzz_axis": "along a"}, "Au3": {"isomer_shift_mm_per_s": null, "quadrupole_splitting_mm_per_s": 0.55, "Vzz_1e21_V_per_m2": 5.15, "asymmetry": 0.02, "Vzz_axis": "along its bonds to Au and Zn"}, "Au4": {"isomer_shift_mm_per_s": null, "quadrupole_splitting_mm_per_s": -0.33, "Vzz_1e21_V_per_m2": -3.12, "asymmetry": 0.26, "Vzz_axis": "along its bonds to Au and Pt"}, "Au5": {"isomer_shift_mm_per_s": null, "quadrupole_splitting_mm_per_s": 1.3, "Vzz_1e21_V_per_m2": 10.7, "asymmetry": 0.96, "Vzz_axis": "at 14° to its shortest bond (to Zn)"}, "Au6": {"isomer_shift_mm_per_s": null, "quadrupole_splitting_mm_per_s": 0.23, "Vzz_1e21_V_per_m2": 2.15, "asymmetry": 0.43, "Vzz_axis": "along a"}, "Au7": {"isomer_shift_mm_per_s": null, "quadrupole_splitting_mm_per_s": 0.78, "Vzz_1e21_V_per_m2": 6.55, "asymmetry": 0.87, "Vzz_axis": "at 13° to its shortest bond (to Zn)"}}}, "structure": {"cell": {"a": 9.61, "b": 5.749, "c": 9.953}, "sites": [["Pt", "2a", 0, 0, 0], ["Au", "2b", 0.5, 0, 0.1658], ["Au", "2b", 0.5, 0, 0.6653], ["Au", "4c", 0.247, 0, 0.3332], ["Au", "4c", 0.25, 0, 0.8325], ["Au", "4d", 0, 0.2494, 0.2526], ["Au", "4e", 0.5, 0.2489, 0.417], ["Au", "8f", 0.2418, 0.2482, 0.5809], ["Zn", "2a", 0, 0, 0.4998]], "relaxed_in": "r²SCAN", "starting_structure": "a calculated one from the Alexandria database"}, "ground_state": {"method": "r²SCAN", "program": "dft", "energy_above_hull_meV_per_atom": 42, "magnetic_order": "none"}, "notes_on_the_results": {"notes": ["The parameters are for atoms at rest. Velocities are for the γ ray of 77.3 keV. The splitting has the sign of eQVzz, for the ground level's tabulated quadrupole moment Q of +547 mb (Stone, IAEA, INDC(NDS)-0833, 2021). A site's number counts its element's sites in the structure's order.", "At Au1 the isomer shift comes out as −0.51 mm/s.", "At Au2 the isomer shift comes out as −0.83 mm/s.", "At Au2, a coarser mesh of k-points changes the quadrupole splitting by 0.01 mm/s.", "At Au3 the isomer shift comes out as −0.74 mm/s.", "At Au3, a coarser mesh of k-points changes the quadrupole splitting by 0.04 mm/s.", "At Au4 the isomer shift comes out as −0.94 mm/s.", "At Au4, a coarser mesh of k-points changes the quadrupole splitting by 0.03 mm/s.", "At Au5 the isomer shift comes out as −0.23 mm/s.", "At Au5, a coarser mesh of k-points changes the quadrupole splitting by 0.07 mm/s.", "At Au6 the isomer shift comes out as −0.78 mm/s.", "At Au6, a coarser mesh of k-points changes the quadrupole splitting by 0.02 mm/s.", "At Au7 the isomer shift comes out as −0.54 mm/s.", "By Löwdin's projections in the DFT code, Au3's d orbitals hold 9.78 electrons, and dxy + dx²−y² − (dxz + dyz)/2 − dz² is 0.00, with z along the axis of Vzz; Au5's d orbitals hold 9.76 electrons, and dxy + dx²−y² − (dxz + dyz)/2 − dz² is −0.01, with z along the axis of Vzz; Au7's d orbitals hold 9.77 electrons, and dxy + dx²−y² − (dxz + dyz)/2 − dz² is −0.01, with z along the axis of Vzz. These counts move charge from anions to cations, so they compare only between sites with like neighbours, and to about 0.03 electron. A positive imbalance makes Vzz more positive, but uneven p orbitals, which aren't counted, often outweigh it.", "The isomer shift is against a source in Pt, from the density at the nucleus by a straight line that is fitted to the measured shifts of 12 sites. It misses those by nearly a fifth of their range, so the shift isn't given as a value."]}, "run_times": {"this_property": ["r²SCAN single point with electric field gradients (16 atoms, 847 k-points): 43 s on 16 vCPUs (Intel Xeon).", "r²SCAN single point with electric field gradients on a coarser k-mesh as a check (16 atoms, 375 k-points): 2.9 min on 4 vCPUs (Intel Xeon).", "r²SCAN single point (16 atoms, 864 k-points): 1.9 min on 16 vCPUs (Intel Xeon).", "Together these used 54 vCPU-minutes."]}}